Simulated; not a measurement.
{"formula": "Cs8H3Br4Cl", "space_group": "R-3m", "property": "band gap", "method": {"name": "HSE06, without phonons or spin–orbit coupling, but for the values that name the coupling", "program": "dft"}, "notes": ["Whether the gap is direct is left open, since the calculated cell is nearly 4 copies of a smaller one, whose bands it folds together."], "structure": {"cell": {"a": 9.71, "c": 23.945}, "sites": [["Cs", "6c", 0, 0, 0.2396], ["Cs", "18h", 0.1615, 0.8385, 0.0926], ["H", "9d", 0.5, 0, 0.5], ["Br", "3a", 0, 0, 0], ["Br", "9e", 0.5, 0, 0], ["Cl", "3b", 0, 0, 0.5]], "relaxed_in": "r²SCAN+rVV10", "starting_structure": "a calculated one from the Alexandria database"}, "values": {"band_gap_eV": 4.21, "gap_type": null, "least_direct_gap_eV": null, "band_gap_with_spin_orbit_eV": 4.21}, "ground_state": {"method": "r²SCAN+rVV10", "program": "dft", "energy_above_hull_meV_per_atom": 45, "band_gap_eV": 3.51, "magnetic_order": "none"}, "notes_on_the_results": {"notes": ["Spin–orbit coupling doesn't change the gap in r²SCAN on this structure, and so is taken not to change HSE06's."], "on_the_method": {"known_error": "In our tests on ten ionic halides to which it gave 4 to 6 eV, HSE06 was 1.1 to 2.6 eV narrower than the measured band gap."}}, "run_times": {"this_property": ["HSE06 single point (16 atoms, 2×2×2 k-mesh): 13 s on 16 vCPUs (Intel Xeon).", "r²SCAN single point, 2 runs (16 atoms): 15 s (16 k-points) and 29 s (4×4×4 k-mesh) on 4 vCPUs (Intel Xeon).", "r²SCAN single point with band energies, 2 runs (16 atoms, 16 k-points): 16 s (bands at 26 k-points) and 16 s (bands at 22 k-points) on 16 vCPUs (Intel Xeon).", "r²SCAN+SOC single point with band energies (16 atoms, 16 k-points, with a search for the band edges over many further k-points): 25 s on 16 vCPUs (Intel Xeon).", "Together these used 22 vCPU-minutes.", "Of these, the runs added for a study of the band edges with spin–orbit coupling (methods run: r²SCAN, r²SCAN+SOC) used 18 vCPU-minutes.", "A calculation may also rest on runs that weren't added for it."]}}